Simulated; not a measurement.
{"step": "CH3* → CH2* + H*", "face": "hexagonal MoSi₂(10-11)", "about": "Part of a network of reactions for the thermal atomic layer deposition of MoSi2 on itself. The slab was cut from the crystal at rev-vdW-DF2's lattice (a = 4.612, c = 6.600 Å), and is 6.8 Å thick, with its lowest 45% of atoms held and Si outermost. In rev-vdW-DF2 it had the lowest surface energy, by only 0.7%, of 24 endings of 6 low-index faces that aren't polar, each in its smallest cell, at chemical potentials midway between those of the film's equilibria with its two neighbouring solids. In rev-vdW-DF2's tests of this slab with Cl, CO and an adatom, a finer k-mesh than the energies' moved an energy of adsorption by up to 0.02 eV (1.5%), a wider cell (where the site was the same) by 0.02 eV (1.3%), and more held layers by 0.03 eV (2.0%), where the percentages are of those energies' mean size. The solid MoSi2 of a cycle's reactions is the usual form, against which this one's static energy is +0.028 eV an atom in rev-vdW-DF2. The film is taken to be this form of the crystal, though it may grow in another, or be amorphous.", "method": "Plane-wave PAW DFT in our DFT code. rev-vdW-DF2 made the structures and vibrations, from starts that learned potentials proposed, and r²SCAN+rVV10, optB88-vdW and RPBE are single points on those structures. optB88-vdW is close kin to rev-vdW-DF2, so their agreement shows little, and RPBE has no dispersion, so it binds large fragments too weakly. A star marks what is adsorbed. Each fragment is alone in its cell on a clean face, where a film that grows is crowded and rough. Energies are electronic, with no zero-point energy unless they say so. The slab is Mo18Si42, with its lowest 27 atoms held, in a cell of 1.07 nm² by 22.5 Å, with a dipole correction. Its k-mesh is 2×2 shifted for structures and 3×3 for energies, which are extrapolated from a Gaussian smearing of 0.2 eV. Each energy had a search for lower electronic states. rev-vdW-DF2's also tested for a magnet, and the other methods have spin only where it found one. Wavenumbers are with the slab held still, so by the reduced mass the stretch of a bond to one of its atoms is too low, by up to about half where that atom is much the lighter. Reactants and products are each at their lowest found, and apart, from runs that aren't among those timed here. Atoms count as bonded within 1.22 times the sum of their covalent radii plus 0.1 Å, and hollows of different stacking aren't told apart.", "search": "The learned potential PET-MAD began 18 scans and 40 guesses with the bonds half made, and refined the lowest, which it also tried at 24 other places. Another learned potential climbed from 32 copies of the lowest tops. DFT tried 2 of the lowest paths, and a lower one may exist. Moves between sites and conformers are taken to be faster than the step. One calculator jumped between all these structures, which is the likely cause of any warning on its trajectory's energy.", "known_errors": ["Against 15 barriers of small molecules on Ru, Rh, Ir and NiAl, derived from measurements (three are those of functionals that match molecular beams, one of them RPBE), the mean absolute error was 0.41 eV (46% of the mean size) in rev-vdW-DF2, 0.50 (55%) in r²SCAN+rVV10, 0.35 (39%) in optB88-vdW and 0.16 (18%) in RPBE. On average rev-vdW-DF2 put the 7 from the gas 0.56 eV (77%) too low, the 5 splittings on the surface 0.29 eV (31%) too low and the 3 recombinations 0.28 eV (22%) too high. In rev-vdW-DF2, 29 differences between them of over 0.2 eV (0.87 on average) were 58% off, and 86% had the right sign. So rev-vdW-DF2 missed our pass mark (0.2 eV and 25%, with differences under 50% off and 85% right in sign). RPBE met it. Trends between faces are barely tested. No measured case had a halogen, a precursor or a large ligand, or was on Mo or a silicide.", "A random 162 steps were searched again on PET-MAD alone, about three times as hard and from another seed. In rev-vdW-DF2 its top was over 0.1 eV lower (about 14% of a typical barrier) in 24, and that much higher in 11. Only 10 of the lower ones were converged saddles that lead to the products, and those were at most 0.5 eV lower.", "As a test of the program alone, VASP made r²SCAN+rVV10 single points on the same structures for 1099 steps of smaller fragments without spin. Its barriers differed from our DFT code's by a mean 0.004 eV (0.6% of their mean size), and by at most 0.03."], "outcome": "The top is a saddle that was converged on DFT's forces, with a negative curvature along its mode. DFT relaxations from its two sides gave the structures before and after it. Those could stop at 0.05 eV/Å, so either may be a shelf and no true minimum.", "top_above_the_reactants_eV": {"rev-vdW-DF2": 0.87, "r²SCAN+rVV10": 0.94, "optB88-vdW": 0.93, "RPBE": 1.07, "range": "0.20 eV, 21% of their mean size (0.07 eV without RPBE)"}, "reaction_energy_eV": {"rev-vdW-DF2": -0.04, "r²SCAN+rVV10": -0.11, "optB88-vdW": -0.03, "RPBE": 0.07, "range": "0.18 eV, of values near zero (0.08 eV without RPBE)", "signs": "differ, but only by RPBE's"}, "rates": {"about": "By transition-state theory, at kT/h over the highest in free energy of the top and the two sides, with no tunnelling, diffusion or count of equivalent paths. Where two fragments meet, a constant is per site, and is to be multiplied by both coverages. The adsorbate's atoms vibrate harmonically on a rigid slab, with imaginary modes and those under 50 cm⁻¹ raised to that, which understates the entropy of what is loosely bound.", "°C": [200, 300, 400], "forward": {"rev-vdW-DF2_zero_point_change_to_the_top_eV": -0.15, "rev-vdW-DF2_prefactor_over_the_top_at_300_°C_per_s": "1.5e+12", "log10_rate_constant_per_s": {"rev-vdW-DF2": [4.4, 5.8, 6.8], "r²SCAN+rVV10": [3.7, 5.2, 6.3], "optB88-vdW": [3.8, 5.3, 6.3], "RPBE": [2.3, 4.1, 5.3], "range": [2.1, 1.7, 1.5], "range_without_RPBE": [0.7, 0.6, 0.5]}}, "backward": {"rev-vdW-DF2_zero_point_change_to_the_top_eV": -0.05, "rev-vdW-DF2_prefactor_over_the_top_at_300_°C_per_s": "1.3e+13", "log10_rate_constant_per_s": {"rev-vdW-DF2": [3.8, 5.5, 6.7], "r²SCAN+rVV10": [2.4, 4.3, 5.7], "optB88-vdW": [3.3, 5.1, 6.3], "RPBE": [2.9, 4.7, 6.0], "range": [1.4, 1.2, 1.0], "range_without_RPBE": [1.4, 1.2, 1.0]}}}, "in_rev-vdW-DF2": {"apart": {"CH3*": "C to 1 Si", "CH2*": "C to 2 Si", "H*": "H to 1 Mo and 1 Si"}, "along_the_path": {"before": {"eV_against_the_top_on_the_structures_mesh": -0.73, "parting_C1–H4_Å": 1.13, "bonded": "C to 1 Si; H to 1 Mo"}, "top": {"eV_against_the_top_on_the_structures_mesh": 0.0, "parting_C1–H4_Å": 1.72, "bonded": "C to 1 Mo and 1 Si; H to 1 Mo"}, "after": {"eV_against_the_top_on_the_structures_mesh": -0.38, "parting_C1–H4_Å": 2.37, "bonded": "C to 1 Mo and 1 Si; H to 1 Mo and 1 Si"}}, "at_the_top": {"bonds_to_the_slab_Å": {"C1–Si(s)": [1.88], "C1–Mo(s)": [2.36], "H4–Mo(s)": [1.78]}, "own_bonds_Å": {"C1–H2": 1.1, "C1–H3": 1.1}, "bader_charge_e": -1.03, "bader_charges_e": {"C1": -0.94, "H2": 0.03, "H3": 0.04, "H4": -0.16}, "work_function_eV": {"clean": 5.07, "with_it": 4.8}, "d_band_centre_of_the_bonded_atoms_when_clean_eV": -0.1, "largest_move_of_a_slab_atom_Å": 0.37, "wavenumbers_cm-1": "880i 215 359 374 562 635 902 966 1330 1656 2956 3040", "structure_Å": "C1 0.00 0.00 0.90; H2 0.50 -0.87 1.35; H3 -0.15 0.78 1.66; H4 1.59 0.47 0.44; Mo(s) 0.83 0.89 -1.12; Si(s) -1.59 -0.56 0.08"}}, "run_times": ["a search for a fragment's poses with the learned potential PET-MAD (64 atoms): 177 s on 16 vCPUs (AMD EPYC).", "a search for a step's saddles with the learned potential PET-MAD (64 atoms): 491 s on 16 vCPUs (AMD EPYC).", "rev-vdW-DF2 search for a saddle and its ends in our DFT code, with the learned potential PET-MAD choosing the steps (64 atoms): 990 s on 16 vCPUs (Intel Xeon).", "rev-vdW-DF2 relaxation of a slab in our DFT code (60 atoms): 35 s on 16 vCPUs (Intel Xeon).", "rev-vdW-DF2 single point on a slab in our DFT code, with a search for lower electronic states, 3 runs (60 to 64 atoms): 17 to 202 s each on 16 vCPUs (AMD EPYC).", "r²SCAN+rVV10 single point on a slab in our DFT code, with a search for lower electronic states, 2 runs (60 to 64 atoms): 58 to 61 s each on 16 vCPUs (AMD EPYC).", "optB88-vdW single point on a slab in our DFT code, with a search for lower electronic states, 2 runs (60 to 64 atoms): 101 to 160 s each on 16 vCPUs (Intel Xeon).", "RPBE single point on a slab in our DFT code, with a search for lower electronic states, 2 runs (60 to 64 atoms): 22 to 34 s each on 16 vCPUs (AMD EPYC, Intel Xeon).", "searches for saddles and their ends with a learned potential, and not DFT (64 atoms): 17 s on one shared H100.", "rev-vdW-DF2 force constants of an adsorbate by finite differences in our DFT code (64 atoms): 356 s on 16 vCPUs (Intel Xeon)."]}